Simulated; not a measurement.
{"formula": "Bi2ClF5", "space_group": "Immm", "property": "spin–orbit splittings at the band edges", "method": {"name": "r²SCAN with spin–orbit coupling", "program": "dft", "known_error": "In our tests on 11 semiconductors with no atom heavier than tellurium, r²SCAN's split-off energies were typically 5% under the measured ones (in Carrier and Wei, arXiv:cond-mat/0403409), while its gaps are usually too narrow, and its spin splittings have had only one test against measurement (Sakano et al., arXiv:1205.3005)."}, "notes": ["The bands, and so the gap, were made self-consistent with spin–orbit coupling, with no atom moved.", "The crystal has an inversion, which with time reversal keeps every level twofold, so no band's spins are split.", "The remaining notes are on the crystal's structure and ground state.", "Without spin–orbit coupling, the gap in r²SCAN of a compound of Pb, Bi or Po can be far wider than the real one, as it is in PbTe and Bi₂Te₃.", "With spin–orbit coupling a gap in r²SCAN is usually too narrow, so it needn't be nearer the real one than the gap without."], "values": {"r²SCAN_gap_without_the_coupling_eV": 4.37, "r²SCAN_gap_with_the_coupling_eV": 3.46, "valence_top_at": "Γ", "conduction_bottom_at": "Γ", "valence_spin_splitting_meV": 0, "valence_spin_splitting_coefficient_α_eV_Å": 0, "conduction_spin_splitting_meV": 0, "conduction_spin_splitting_coefficient_α_eV_Å": 0}, "structure": {"cell": {"a": 3.867, "b": 7.215, "c": 9.126}, "sites": [["Bi", "4i", 0, 0, 0.2605], ["Cl", "2b", 0, 0.5, 0.5], ["F", "2c", 0.5, 0.5, 0], ["F", "8l", 0, 0.3224, 0.1789]], "relaxed_in": "r²SCAN", "starting_structure": "a calculated one from the Alexandria database"}, "ground_state": {"method": "r²SCAN", "program": "dft", "energy_above_hull_meV_per_atom": 17, "magnetic_order": "none"}, "notes_on_the_results": {"notes": ["Without the coupling, neither edge is a threefold level that lies clear of the other bands, so no split-off energy is given."]}, "run_times": {"this_property": ["r²SCAN+SOC single point with band energies (8 atoms, 80 k-points, with a search for the band edges over many further k-points): 7 s on 16 vCPUs (AMD EPYC)."]}}